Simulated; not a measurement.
{"formula": "Sc2Cu2Sb", "space_group": "P4/mbm", "property": "plasma frequency and Fermi velocity", "method": {"name": "r²SCAN", "program": "The DFT code and BoltzTraP2 26.3.1", "known_error": "In our tests on 28 metals, its plasma frequencies missed the measured ones by 13% in the median and were mostly too high, most of all in the magnets Fe and FeSn, at 1.7 and 2.6 times the measured."}, "notes": ["BoltzTraP2 interpolated the bands from 740 irreducible k-points. The sums over the Fermi surface are at 300 K, without spin–orbit coupling. The plasma frequency is Drude's, unscreened. All electrons are taken to have one mean free path λ, which isn't calculated. Correlations that make electrons heavier are left out."], "values": {"plasma_frequency_eV": 3.04, "rms_fermi_velocity_1e5_m_per_s": 4.61, "resistivity_times_mean_free_path_1e-16_ohm_m2": 25.8, "lowest_plasma_frequency_eV": 2.37, "highest_plasma_frequency_eV": 4.07, "resistivity_times_mean_free_path_along_best_axis_1e-16_ohm_m2": 13.6, "resistivity_times_mean_free_path_along_worst_axis_1e-16_ohm_m2": 46.6}, "structure": {"cell": {"a": 6.828, "c": 3.88}, "sites": [["Sc", "4g", 0.1667, 0.6667, 0], ["Cu", "4h", 0.3761, 0.8761, 0.5], ["Sb", "2b", 0, 0, 0.5]], "relaxed_in": "r²SCAN", "starting_structure": "a calculated one from the Alexandria database"}, "ground_state": {"method": "r²SCAN", "program": "dft", "energy_above_hull_meV_per_atom": 85, "magnetic_order": "none"}, "notes_on_the_results": {"notes": ["The plasma frequency is 2.37 eV in the ab plane and 4.07 along c, with a root mean square of 3.04. On their own k-mesh, these sums have 0.30 states per eV and atom at the Fermi level.", "The resistivity times λ is 46.6 × 10⁻¹⁶ Ω m² in the ab plane and 13.6 along c, with a harmonic mean of 25.8."]}, "run_times": {"this_property": ["r²SCAN single point with band energies (10 atoms, 224 k-points, bands at 54 k-points): 12 s on 4 vCPUs (AMD EPYC).", "r²SCAN single point with band energies, 6 runs (10 atoms, 224 k-points): from 11 s (bands at 294 k-points) to 36 s (bands at 120 k-points) on 16 vCPUs, summing to 1.8 min.", "BoltzTraP2, band interpolation and Boltzmann transport, 4 runs (10 atoms, 7 bands): from 3 s (54 irreducible k-points) to 6 s (740 irreducible k-points) on 4 vCPUs (AMD EPYC), summing to 16 s.", "Together these used 30 vCPU-minutes."]}}